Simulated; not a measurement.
{"formula": "Ba3ZrIr2O9", "space_group": "P6_3/mmc", "property": "Mössbauer parameters", "of": {"nucleus": "193Ir"}, "method": {"name": "r²SCAN", "program": "dft", "known_error": "These runs use's own PAW data, which differ from the ground state's."}, "notes": ["Spin–orbit coupling is left out, which can move the gradients at and beside Ir. In our tests it moved some heavy elements' by next to nothing, and Bi's in Bi₂Se₃ by over half.", "The remaining notes are on the crystal's structure and ground state.", "The ground state's two gaps alone don't show whether spin–orbit coupling has inverted the bands."], "caution": "The crystal's structure or ground state is in some doubt; see the notes after the results.", "values": {"sites": {"Ir": {"isomer_shift_mm_per_s": -0.9, "quadrupole_splitting_mm_per_s": 6.47, "Vzz_1e21_V_per_m2": 42.0, "asymmetry": 0, "Vzz_axis": "along c"}}}, "structure": {"cell": {"a": 5.81, "c": 14.306}, "sites": [["Ba", "2b", 0, 0, 0.25], ["Ba", "4f", "1/3", "2/3", 0.0939], ["Zr", "2a", 0, 0, 0], ["Ir", "4f", "1/3", "2/3", 0.664], ["O", "6h", 0.506, 0.012, 0.25], ["O", "12k", 0.1703, 0.3406, 0.583]], "relaxed_in": "r²SCAN", "starting_structure": "a calculated one from the Materials Project"}, "ground_state": {"method": "r²SCAN", "program": "dft", "energy_above_hull_meV_per_atom": 0, "magnetic_order": "none"}, "notes_on_the_results": {"notes": ["The parameters are for atoms at rest. Velocities are for the γ ray of 73 keV. The splitting has the sign of eQVzz, for the ground level's tabulated quadrupole moment Q of +751 mb (Stone, IAEA, INDC(NDS)-0833, 2021).", "By Löwdin's projections in the DFT code, Ir's d orbitals hold 7.03 electrons, and dxy + dx²−y² − (dxz + dyz)/2 − dz² is +0.53, with z along the axis of Vzz. These counts move charge from anions to cations, so they compare only between sites with like neighbours, and to about 0.03 electron. A positive imbalance makes Vzz more positive, but uneven p orbitals, which aren't counted, often outweigh it.", "The isomer shift is against Ir metal, from the density at the nucleus by a straight line that is fitted to the measured shifts of 7 sites. So few sites make the known error itself unsure, and five of them are complex ions, which we calculated in salts of our own choice.", "The remaining notes are on the crystal's structure and ground state.", "The ground state's bands, in r²SCAN, touch or overlap only slightly, and that functional can close a real gap."]}, "run_times": {"this_property": ["r²SCAN single point with electric field gradients (30 atoms, 324 k-points): 56 s on 4 vCPUs (Intel Xeon).", "r²SCAN single point with electric field gradients on a coarser k-mesh as a check (30 atoms, 147 k-points): 34 s on 4 vCPUs (Intel Xeon).", "r²SCAN single point (30 atoms, 324 k-points): 24 s on 16 vCPUs (AMD EPYC).", "Together these used 12 vCPU-minutes."]}}